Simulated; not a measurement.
{"formula": "Ni3S2", "space_group": "Cmcm", "property": "Bader charges", "method": {"name": "r²SCAN, with Bader's analysis of the density", "program": "our DFT code", "known_error": "In our tests on over 100 crystals, our DFT code's and VASP's mean charges of an element differed by 0.01 e in the median, and by about 0.3 e at most, in perchlorates, where our DFT code's match a calculation with all the electrons."}, "notes": ["Sites are numbered by element in the order of the structure's list, and are given only where an element's atoms differ by 0.05 e or more.", "A Bader charge is not an oxidation state: in a salt it's usually smaller, and in an alloy it also counts how the atoms share the space.", "Our own script averages the atoms' charges, and gives any maximum of the density on a bond between two like atoms of a non-metal or metalloid to those atoms.", "Electrons between the atoms, as in an electride, count as an atom's unless the density has a maximum there."], "caution": "The crystal's structure or ground state is in some doubt; see the notes after the results.", "structure": {"cell": {"a": 3.219, "b": 11.11, "c": 6.795}, "sites": [["Ni", "4c", 0, 0.4643, 0.25], ["Ni", "8f", 0, 0.3337, 0.5684], ["S", "4a", 0, 0, 0], ["S", "4c", 0, 0.2593, 0.25]], "relaxed_in": "r²SCAN", "starting_structure": "a calculated one from the Open Quantum Materials Database"}, "values": {"mean_charges_e": {"Ni": 0.48, "S": -0.72}, "charges_of_unlike_sites_e": {"Ni1": 0.54, "Ni2": 0.45, "S1": -0.75, "S2": -0.68}, "mean_basin_volumes_Å3": {"Ni": 9.9, "S": 15.6}}, "ground_state": {"method": "r²SCAN", "program": "our DFT code", "energy_above_hull_meV_per_atom": 137, "magnetic_order": "antiferromagnetic"}, "notes_on_the_results": {"notes": ["The remaining notes are on the crystal's structure and ground state.", "The crystal lies 137 meV per atom above another structure of this formula, a measured one (COD 9000564) in space group R32.", "Only some starts reach its moments, and DFT often gives such a metal moments that the real one lacks, so this one's may not be real."]}, "run_times": {"this_property": ["Our DFT code, r²SCAN single point with Bader charges (20 atoms, 392 k-points, spin-polarised): 88 s on 16 vCPUs (AMD EPYC)."]}}